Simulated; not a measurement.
{"formula": "CsTl2MnCl5", "space_group": "I4/mcm", "property": "relaxed structure and formation energy", "method": {"name": "r²SCAN+U+rVV10 (U = 1.7 eV on Mn)", "program": "our DFT code", "known_error": "On oxides and halides with a U in our tests, it missed measured formation enthalpies by 0.03 eV per atom and volumes by 2% on average. Its competing phases and elements may have used any of our builds. Put on one zero, their energies agreed within 0.13 meV per atom in nine of ten, but about one magnetic run in fifty ended in another state."}, "notes": ["A learned potential took the relaxation's first steps, and DFT finished it. No distortion of lower symmetry was looked for, except any that an order of spins or orbitals brings, so the crystal may be unstable against one.", "The values with spin–orbit coupling rest on a further run, with no atom moved and the spins started along c. All the others leave it out. In our tests on six compounds, our DFT code and VASP differed by 0.01 eV per atom on average in the coupling's effect on the formation energy.", "The hull is built from a list of measured and predicted phases of these elements, in the same method. Most of those were relaxed by a learned potential and then loosely by DFT, which in a few left the potential's cell as it was.", "The energies of the metals with a U, and of O₂, F₂ and Cl₂, each have a shift that is fitted to measured formation enthalpies.", "A label such as Cl1 counts that element's sites, in the structure's order.", "The formation energy is relative to bcc Cs, hcp Tl, Mn's fitted energy and Cl₂'s fitted energy.", "Our list of phases has no other structure of this formula, so none was compared.", "In our tests on five chlorides and bromides, the gap in r²SCAN with a U was up to 1.5 eV too narrow.", "With spin–orbit coupling a gap in r²SCAN+U+rVV10 is usually too narrow, so it needn't be nearer the real one than the gap without.", "r²SCAN+U+rVV10 can choose the wrong magnetic order, or give one to a crystal that really has none."], "structure": {"cell": {"a": 8.507, "c": 14.667}, "sites": [["Cs", "4a", 0, 0, 0.25], ["Tl", "8h", 0.1601, 0.6601, 0], ["Mn", "4b", 0, 0.5, 0.25], ["Cl", "4c", 0, 0, 0], ["Cl", "16l", 0.1526, 0.6526, 0.3508]], "relaxed_in": "r²SCAN+U+rVV10 (U = 1.7 eV on Mn)", "before_relaxation": {"source": "a calculated one from the Alexandria database", "space_group": "I4/mcm", "cell": {"a": 8.819, "c": 14.891}, "sites": [["Cs", "4a", 0, 0, 0.25], ["Tl", "8h", 0.1705, 0.6705, 0], ["Mn", "4b", 0, 0.5, 0.25], ["Cl", "4c", 0, 0, 0], ["Cl", "16l", 0.1463, 0.6463, 0.3491]]}}, "values": {"formation_energy_eV_per_atom": -1.588, "energy_above_hull_meV_per_atom": 27, "band_gap_eV": 3.74, "gap_is_direct": true, "least_direct_gap_eV": 3.74, "density_g_per_cm3": 4.84, "volume_Å3_per_atom": 29.48, "magnetic_order": "antiferromagnetic", "kind_of_order_is_decided_in_this_method": true, "net_moment_μB_per_formula_unit": 0.0, "formation_energy_with_spin_orbit_eV_per_atom": -1.548, "band_gap_with_spin_orbit_eV": 3.51, "dimensions_of_bonding": 3, "is_polar": false, "nearest_neighbours_Å": {"Mn–Cl": 2.36, "Tl–Cl": 3.14, "Cs–Cl": 3.55}, "neighbours": {"Cs": "10 Cl (8 at 3.55 and 2 at 3.67 Å)", "Tl": "8 Cl (2 at 3.14, 2 at 3.20 and 4 at 3.44 Å)", "Mn": "4 Cl at 2.36 Å [MnCl₄ tetrahedron, angles 102 to 113°]", "Cl1": "4 Tl at 3.20 Å and 2 Cs at 3.67 Å", "Cl2": "1 Mn at 2.36 Å, 3 Tl (1 at 3.14 and 2 at 3.44 Å) and 2 Cs at 3.55 Å"}, "shortest_distances_of_other_pairs_Å": {"Tl–Tl": 3.85}, "lowest_mixture_of_other_formulas": [{"formula": "CsMnCl3", "space_group": "R-3m", "share_of_atoms": 0.556, "formation_energy_eV_per_atom": -1.982, "structure_is_from": "the Materials Project"}, {"formula": "TlCl", "space_group": "Pm-3m", "share_of_atoms": 0.444, "formation_energy_eV_per_atom": -1.158, "structure_is_from": "the Materials Project"}], "energy_above_that_mixture_meV_per_atom": 27}, "notes_on_the_results": {"notes": ["Through its 8 Cl, Tl shares faces with 5 Tl, edges with 2 Mn, and corners with 2 Tl and 2 Mn. Through its 4 Cl, Mn shares edges with 4 Tl, and corners with 4 Tl. That count leaves out Cs.", "The relaxed crystal is itself among the listed phases, one from Alexandria.", "Occupations of the d shells' natural orbitals, out of 1 for each spin, with U = 1.7 eV on Mn: Mn, majority 1.00 × 2, 0.99 × 3 and minority 0.08 × 2, 0.07, 0.04 × 2.", "The band gap is direct, at the zone-boundary point k = (0, 0, 1). Here k is in the reciprocal axes of the conventional cell."]}, "run_times": {"relaxation_and_ground_state": ["The learned potential PET-OMat, first guess at the structure, which DFT may not use (18 atoms): 12 s on 4 vCPUs (AMD EPYC).", "Our DFT code, r²SCAN+U+rVV10 single point, 4 runs (18 atoms, spin-polarised): from 8 s (16 k-points, light settings) to 40 s (32 k-points, light settings) on 4 vCPUs, summing to 82 s.", "Our DFT code, r²SCAN+U+rVV10 single point, 5 runs (36 atoms, spin-polarised, light settings): from 6 s (8 k-points) to 12 s (16 k-points) on 16 vCPUs (AMD EPYC), summing to 43 s.", "Our DFT code, r²SCAN+U+rVV10 relaxation, 3 runs (18 atoms, spin-polarised): from 10 s to 13 s (both of those: 75 k-points, 2 steps) on 16 vCPUs (AMD EPYC), summing to 35 s.", "Our DFT code, r²SCAN+U+rVV10 single point with band energies, 4 runs (18 atoms, spin-polarised): from 7 s (16 k-points, bands at 8 k-points) to 21 s (75 k-points, bands at 6 k-points) on 16 vCPUs (AMD EPYC), summing to 60 s.", "Our DFT code, r²SCAN+U+rVV10+SOC single point with band energies, 2 runs (18 atoms, 16 k-points): 39 s (with a search for the band edges over many further k-points) and 42 s (bands at 8 k-points) on 16 vCPUs.", "Together these used 65 vCPU-minutes."]}}